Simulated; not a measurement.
{"formula": "Hg2MnF8", "space_group": "C2/m", "property": "band gap", "method": {"name": "HSE06, without phonons or spin–orbit coupling, but for the values that name the coupling", "program": "dft", "known_error": "In our tests on 44 magnetic insulators of 3d metals, HSE06 missed the measured gap, mostly an edge of absorption, by 0.7 eV on average, and was usually too wide."}, "notes": ["The least direct gap is taken within one spin.", "HSE06's band edges were sought on its k-mesh, at points where the ground state's bands lie at or near their edges, and where its own levels pointed to a narrower gap. So a place that symmetry doesn't fix is usually taken from those bands, and is only rough.", "Excitations within a partly filled d shell can absorb light far below this gap.", "That is with the moments along c, and is only an estimate, since a magnet's band edges may be other states in the two methods.", "Coordinates of k are in the reciprocal axes of the conventional cell.", "The remaining notes are on the crystal's structure and ground state.", "r²SCAN+U can choose the wrong magnetic order, or give one to a crystal that really has none."], "caution": "The crystal's structure or ground state is in some doubt; see the notes after the results.", "structure": {"cell": {"a": 9.293, "b": 7.35, "c": 4.551, "beta": 108.92}, "sites": [["Hg", "4i", 0.3384, 0, 0.6428], ["Mn", "2a", 0, 0, 0], ["F", "4i", 0.1182, 0, 0.7569], ["F", "4i", 0.4069, 0, 0.1968], ["F", "8j", 0.1246, 0.1719, 0.2431]], "relaxed_in": "r²SCAN+U (U = 1.7 eV on Mn)", "starting_structure": "a calculated one from the Alexandria database"}, "values": {"band_gap_eV": 3.65, "gap_type": "indirect", "valence_top_at": "near k = (0.69, 0, 0.36)", "conduction_bottom_at": "zone-boundary point k = (0.5, 0.5, −0.5)", "least_direct_gap_eV": 3.71, "least_direct_gap_at": "near k = (0.41, 0.43, −0.36)", "band_gap_with_spin_orbit_eV": 3.53, "sizes_of_the_largest_moments_within_atomic_spheres_μB": {"Mn": 2.53}}, "ground_state": {"method": "r²SCAN+U", "program": "dft", "energy_above_hull_meV_per_atom": 6, "band_gap_eV": 2.44, "band_gap_with_spin_orbit_eV": 2.32, "magnetic_order": "ferromagnetic", "kind_of_order_is_decided_in_this_method": false}, "notes_on_the_results": {"notes": ["Both edges belong to the majority spin.", "The gap with spin–orbit coupling is HSE06's, less the 0.12 eV that the coupling takes from the gap in r²SCAN+U on this structure.", "The remaining notes are on the crystal's structure and ground state.", "The magnetic order is undecided, since the lowest states are too close to rank with confidence."]}, "run_times": {"this_property": ["HSE06 single point with band energies (11 atoms, 60 k-points, bands at 6 k-points, spin-polarised): 22 s on 16 vCPUs (AMD EPYC)."]}}